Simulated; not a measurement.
{"material": "amorphous Sc₂O₃", "defect": "interstitial H", "method": "These results are calculated by density functional theory, in the hybrid HSE06 unless a key names another functional. The film is modelled by 6 periodic cells, with no surface, which were chosen from 11 for a low energy and a wide gap. First the learned potential PET-MAD-S 1.6 quenched them from the melt at about 300 K/ps, with springs to keep hot anions from pairing. r²SCAN then aged each by keeping whichever of over 100 local disturbances lowered it, and r²SCAN+rVV10 relaxed it to zero stress. Plain r²SCAN then relaxed its atoms once more. Each site is a random hollow of a cell. The film only relaxes about the defect, and isn't melted or annealed with it, so an impurity that was there during growth may be bonded otherwise. The search can move the defect by a bond or more, and to another place at each charge. Our plane-wave PAW DFT code relaxed each charge at fixed volume and spin, first in r²SCAN (500 eV) from distorted starts and from the neighbouring charges' structures, and then in HSE06 (450 eV) from the best of those, at Γ. Spin–orbit coupling and zero-point motion are left out. Charged cells have Kumagai and Oba's correction, and vertical levels that of Gake et al., both in our own code, with the film's dielectric constants from perturbation theory in r²SCAN, at Γ in one to three of its cells.", "known_error": "In our tests, mostly on vacancies, H and main-group guests in oxides and nitrides, a site's thermodynamic level in HSE06 moved by 0.05 eV in VASP at the same structures (root mean square), by 0.2 in a cell four times as large, and by 0.2 with 60% more starts, which moved a mean of six sites by 0.1. Most hardly moved, and a few by 1 eV or more. Those starts moved HSE06's vertical levels by 0.4 eV, and formation energies in both HSE06 and r²SCAN by 0.2, apart from two sites in Si₃N₄. Where we compared them, HSE06's gaps of such cells lay from about 1.5 eV under measured ones (SiO₂ and AlN) to about 1 over (Nb₂O₅), so whether a level near an edge is in a real film's gap isn't settled.", "check_against_measurements": "In HSE06, eleven vertical levels in amorphous oxides were 0.9 eV from measured absorption, photoemission and detrapping energies (root mean square), which misses our bar of 0.6, though an absorption also has the attraction that these leave out. The error in a change was 1.2 eV, against 2.1 for predicting none. HSE06's thermodynamic levels in two silicate glasses failed against redox potentials in melts: under 80% of pairs were in order, and changes were worse than predicting none. A melt compensates each charge and these cells don't, and the errors follow the defect's charge, by about 1 eV for each unit.", "definitions": "A level is the Fermi level at which two relaxed charges are equal in energy, whatever barrier lies between them. A vertical level keeps the atoms of its first charge, and has no attraction between electron and hole. Each method's edges are its own highest filled and lowest empty levels of the same cell with nothing added. They can be tail states, and they and the film's own traps can lie on the miscoordinated atoms that a fast quench leaves. U is the level at which a charge gains an electron less that at which it loses one. It is given only at sites where every carrier is on or beside the defect, so its mean needn't be the difference of the mean levels. A carrier counts as spread if under about half of it lies in a sphere of 15 atoms' volume. So small a cell can't hold a shallow, hydrogen-like state. A state with no unpaired electron is spin-restricted. Each method has its own state of each charge, which is the lowest that it found, except that one with a spread carrier has to be 0.7 eV lower to count, and one with a carrier trapped elsewhere 0.5 eV. Charges that weren't tried can be lower, as the film itself can trap further carriers. A bond is any contact within 0.45 Å of the covalent radii's sum that no third atom bridges at over 80°. Formation energies have the Fermi level at the method's own valence edge, and exchange atoms with H₂ molecules. They leave out what the glass itself gained, where undoing the defect shows a gain. An atom's spin or share is that in its Voronoi cell.", "charges_tried": ["+1", "0", "−1"], "site": "6 of 6", "place_angstrom": [9.66, 2.01, 3.97], "the_host_cells_atoms_by_number_of_bonds_in_r2scan": {"O": {"3": 11, "4": 47, "5": 5}, "Sc": {"5": 11, "6": 26, "7": 5}}, "structure_before_relaxing_made_from_the_r2scan_host": {"lattice_angstrom": [[10.749, 0.004, 0.119], [0.006, 10.828, -0.389], [0.119, -0.389, 11.073]], "positions_angstrom": {"O1": [7.87, 3.09, 1.65], "O2": [8.05, 6.37, 4.39], "O3": [10.41, 5.9, 5.78], "O4": [9.61, 8.1, 2.52], "O5": [0.47, 0.42, 10.65], "O6": [5.82, 0.09, 9.94], "O7": [10.68, 8.54, 6.09], "O8": [8.49, 8.98, 4.66], "O9": [9.65, 0.44, 4.93], "O10": [7.33, 9.63, 2.13], "O11": [8.49, 6.71, 7.61], "O12": [3.04, 10.02, 10.82], "O13": [5.06, 10.69, 5.31], "O14": [1.41, 7.15, 3.74], "O15": [2.46, 1.36, 5.03], "O16": [10.0, 0.78, 2.23], "O17": [8.26, 1.19, 7.16], "O18": [8.86, 2.32, 9.85], "O19": [8.72, 3.81, 4.57], "O20": [0.76, 10.02, 3.03], "O21": [8.19, 4.95, 10.36], "O22": [0.47, 8.38, 8.57], "O23": [3.87, 9.91, 2.3], "O24": [2.87, 8.77, 5.28], "O25": [8.31, 9.67, 8.05], "O26": [4.74, 6.94, 1.35], "O27": [3.66, 5.22, 3.93], "O28": [5.63, 8.47, 4.0], "O29": [10.45, 9.1, -0.01], "O30": [10.24, 5.45, 3.1], "O31": [7.9, 7.93, 10.43], "O32": [3.59, 4.81, 8.78], "O33": [10.65, 6.36, 0.24], "O34": [5.71, 0.81, 1.76], "O35": [0.77, 2.86, 8.81], "O36": [5.37, 4.53, 0.22], "O37": [4.52, 6.53, 6.08], "O38": [5.31, 8.5, 7.76], "O39": [2.96, -0.4, 8.24], "O40": [6.33, 2.83, 9.13], "O41": [6.06, 6.21, 9.04], "O42": [3.1, 2.01, 10.81], "O43": [4.62, 3.0, 5.43], "O44": [2.4, 5.02, 1.35], "O45": [8.42, 0.02, 10.83], "O46": [0.68, 5.55, 8.78], "O47": [0.11, 0.12, 7.93], "O48": [1.96, 4.44, 5.77], "O49": [3.23, 2.32, 8.07], "O50": [1.15, 3.18, 3.33], "O51": [1.83, 8.14, 1.21], "O52": [6.68, 4.62, 6.57], "O53": [9.13, 4.09, 7.77], "O54": [2.13, 7.05, 7.15], "O55": [10.56, 2.51, 5.88], "O56": [5.52, 8.52, 10.67], "O57": [10.68, 3.56, 0.59], "O58": [6.91, 1.3, 4.12], "O59": [7.58, 6.55, 1.63], "O60": [3.23, 7.63, 9.7], "O61": [6.18, 4.54, 3.26], "O62": [4.07, 2.88, 2.43], "O63": [1.91, 1.2, 2.07], "Sc64": [10.06, 7.41, 4.41], "Sc65": [0.09, 4.18, 4.66], "Sc66": [9.51, 1.89, 0.65], "Sc67": [7.46, 0.83, 9.07], "Sc68": [2.32, 8.95, 3.33], "Sc69": [8.28, 4.92, 2.87], "Sc70": [6.18, 2.53, 2.78], "Sc71": [9.14, 7.6, 0.65], "Sc72": [4.33, 9.62, 9.21], "Sc73": [4.37, 3.19, 9.66], "Sc74": [5.67, 10.42, 3.31], "Sc75": [9.24, 10.09, 2.96], "Sc76": [8.39, 1.95, 5.29], "Sc77": [3.9, 1.34, 6.37], "Sc78": [4.17, 6.64, 8.16], "Sc79": [3.02, 3.25, 4.24], "Sc80": [0.97, 10.42, 0.84], "Sc81": [5.35, 4.88, 5.12], "Sc82": [6.25, 6.8, 0.02], "Sc83": [10.0, 2.2, 7.77], "Sc84": [7.33, 7.86, 3.26], "Sc85": [7.17, 3.7, -0.13], "Sc86": [10.22, 4.27, 10.02], "Sc87": [0.98, 6.3, 1.9], "Sc88": [4.82, 8.74, 5.77], "Sc89": [7.22, 7.95, 8.52], "Sc90": [1.62, 9.13, 6.96], "Sc91": [6.76, 10.26, 0.19], "Sc92": [7.28, 4.61, 8.44], "Sc93": [1.68, 3.15, 1.28], "Sc94": [10.01, 9.87, 9.41], "Sc95": [1.87, 1.11, 9.23], "Sc96": [1.27, 7.26, 10.09], "Sc97": [8.44, 5.31, 6.04], "Sc98": [4.36, 5.07, 1.99], "Sc99": [3.74, 8.54, 0.66], "Sc100": [0.73, 1.2, 3.98], "Sc101": [2.01, 4.13, 7.79], "Sc102": [3.73, 1.02, 1.32], "Sc103": [9.27, 10.05, 6.22], "Sc104": [10.61, 6.81, 7.54], "Sc105": [2.6, 6.42, 5.29], "H106": [9.66, 2.01, 3.97]}}, "gap_in_hse06_ev": 5.51, "gap_in_r2scan_ev": 4.24, "levels": [{"charges": "+1/0", "above_valence_edge_in_hse06_ev": 5.13, "below_conduction_edge_in_hse06_ev": 0.38, "above_valence_edge_in_r2scan_ev": 4.21, "notes_on_hse06": ["Here the spin changes on the atoms beside the H, and hardly on the H itself."]}, {"charges": "0/−1", "above_valence_edge_in_hse06_ev": 2.92, "below_conduction_edge_in_hse06_ev": 2.59, "above_valence_edge_in_r2scan_ev": 2.16, "notes_on_hse06": ["Here the spin changes on the atoms beside the H, and hardly on the H itself."]}, {"charges": "+1/−1", "above_valence_edge_in_hse06_ev": 4.03, "below_conduction_edge_in_hse06_ev": 1.48, "above_valence_edge_in_r2scan_ev": 3.19}], "vertical_levels": [{"from_charge": "0", "to_charge": "+1", "above_valence_edge_in_hse06_ev": 3.93, "below_conduction_edge_in_hse06_ev": 1.58}, {"from_charge": "−1", "to_charge": "0", "above_valence_edge_in_hse06_ev": 0.61, "below_conduction_edge_in_hse06_ev": 4.9}], "u_by_charge_in_hse06_ev": {"0": -2.21}, "states_in_hse06": [{"charge": "+1", "unpaired_electrons": 0, "carriers": "on or beside the defect", "lowest_of_the_charges_tried_at_fermi_levels": "below 4.03 eV", "formation_energy_in_hse06_ev": -3.49, "formation_energy_in_r2scan_ev": -2.63, "correction_included_in_hse06_ev": 0.1, "bonds_of_the_added_H": "O at 0.98, Sc at 2.40 Å", "other_minima": [{"uncorrected_energy_over_this_in_hse06_ev": 0.16, "unpaired_electrons": 0}], "unpaired_electrons_tried_in_either_method": [0], "starts": {"HSE06": 2, "r²SCAN": 18}, "largest_force_ev_per_angstrom": 0.039, "relaxed_positions_of_atoms_that_moved_over_0.15_angstrom": {"O9": [9.68, 0.6, 4.92], "O15": [2.32, 1.43, 5.09], "O55": [10.84, 2.64, 6.15], "Sc83": [9.9, 2.22, 7.98], "Sc100": [0.74, 1.18, 3.76], "H106": [11.67, 2.13, 6.09]}}, {"charge": "0", "unpaired_electrons": 1, "carriers": "on or beside the defect", "formation_energy_in_hse06_ev": 1.64, "formation_energy_in_r2scan_ev": 1.58, "bonds_of_the_added_H": "O at 0.98, Sc at 2.42 Å", "atoms_with_most_spin": [{"atom": "Sc100", "spin": 0.29, "from_the_added_atom_angstrom": 2.4, "bonds": "O at 2.10, O at 2.12, O at 2.12, O at 2.14, O at 2.17, O at 2.23, H at 2.42 Å"}, {"atom": "Sc76", "spin": 0.18, "from_the_added_atom_angstrom": 3.2, "bonds": "O at 1.98, O at 2.00, O at 2.01, O at 2.08, O at 2.63 Å"}, {"atom": "Sc65", "spin": 0.18, "from_the_added_atom_angstrom": 2.6, "bonds": "O at 1.98, O at 2.07, O at 2.11, O at 2.12, O at 2.18, O at 2.28 Å"}], "other_minima": [{"uncorrected_energy_over_this_in_hse06_ev": -0.38, "unpaired_electrons": 1, "carriers": "some trapped elsewhere in the film"}], "unpaired_electrons_tried_in_either_method": [1], "starts": {"HSE06": 2, "r²SCAN": 23}, "largest_force_ev_per_angstrom": 0.044, "relaxed_positions_of_atoms_that_moved_over_0.15_angstrom": {"O9": [9.82, 0.44, 4.99], "O15": [2.31, 1.49, 5.08], "O50": [1.23, 3.27, 3.23], "O55": [10.81, 2.66, 6.23], "Sc83": [9.87, 2.2, 8.0], "Sc100": [0.7, 1.25, 3.71], "H106": [11.61, 2.11, 6.08]}}, {"charge": "−1", "unpaired_electrons": 0, "lowest_of_the_charges_tried_at_fermi_levels": "above 4.03 eV", "formation_energy_in_hse06_ev": 4.56, "formation_energy_in_r2scan_ev": 3.74, "correction_included_in_hse06_ev": 0.07, "bonds_of_the_added_H": "Sc at 1.97, Sc at 2.02, Sc at 2.15 Å", "unpaired_electrons_tried_in_either_method": [0], "starts": {"HSE06": 1, "r²SCAN": 17}, "largest_force_ev_per_angstrom": 0.041, "relaxed_positions_of_atoms_that_moved_over_0.15_angstrom": {"O9": [9.81, 0.36, 4.97], "O16": [9.95, 0.58, 2.07], "O19": [8.54, 3.92, 4.69], "O50": [1.29, 3.32, 3.28], "O52": [6.61, 4.81, 6.65], "O55": [10.54, 2.61, 5.99], "Sc65": [-0.01, 4.11, 4.56], "Sc76": [8.58, 1.96, 5.15], "H106": [9.89, 2.42, 3.68]}}]}